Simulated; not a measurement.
{"formula": "C24H26N8", "space_group": "P-1", "property": "orbital make-up of the electronic states", "method": {"name": "r²SCAN+rVV10, with Löwdin's projections of the states", "program": "our DFT code", "known_error": "In our tests on 61 crystals, our DFT code and VASP agreed within 0.05 eV on a centre and 1 point on a share nine times in ten, but another choice of orbitals often changes a share by 10 to 60% of itself, and typically moves a centre by 0.1 eV, or by 0.3 for an early metal's d and 0.7 for a metal's p."}, "notes": ["Our DFT code projects the states on free atoms' orbitals, made orthogonal by Löwdin's method, and our own script averages over energy, so counts and shares are approximate.", "A shell's centre is the mean energy of the middle 80% of its filled states, over all its element's atoms, and its marks are the means around their 10% and 90% points. Its count includes its share of the bonds, so a formally empty shell has one too.", "What a shell has below the lowest energy that is counted, as in the 2s bands of N, O and F, is left out, so its count can be short.", "Energies are from the valence-band top, and states are counted down to −12 eV. A shell may have gaps between its marks, so its centre is a mean and needn't be a level. Weight in a distant band can pull a mark far out, and the centre too.", "The shares of the highest filled and the lowest empty state are means over any states that are degenerate with them. Those within 0.3 eV can differ, since a flatter band nearby can outweigh that state.", "The rest of the states lies in shells that aren't named, such as most elements' outer s, or in no orbital, as between the atoms.", "The remaining notes are on the crystal's structure and ground state.", "In a crystal of molecules, the gap in r²SCAN+rVV10 was typically 35 to 45% narrower than by G₀W₀ in our tests."], "values": {"filled_shells": {"C 2p": {"electrons_per_atom": 2.7, "centre_eV": -5.05, "lower_mark_eV": -9.1, "upper_mark_eV": -1.9}, "H 1s": {"electrons_per_atom": 0.7, "centre_eV": -5.22, "lower_mark_eV": -10.0, "upper_mark_eV": -3.0}, "N 2p": {"electrons_per_atom": 3.3, "centre_eV": -3.82, "lower_mark_eV": -9.1, "upper_mark_eV": -0.6}}, "shares_within_0.3_eV_of_the_valence_band_top_percent": {"N 2p": 66, "C 2p": 16, "H 1s": 1, "the rest": 17}, "shares_within_0.3_eV_of_the_conduction_band_bottom_percent": {"C 2p": 50, "N 2p": 43, "H 1s": 2, "the rest": 4}, "shares_of_the_highest_filled_state_percent": {"N 2p": 64, "C 2p": 18, "H 1s": 1, "the rest": 17}, "shares_of_the_lowest_empty_state_percent": {"C 2p": 64, "N 2p": 30, "H 1s": 2, "the rest": 4}}, "structure": {"cell": {"a": 7.771, "b": 8.33, "c": 8.688, "alpha": 113.69, "beta": 97.21, "gamma": 89.38}, "sites": [["C", "2i", 0.0666, 0.2215, 0.2403], ["C", "2i", 0.1195, 0.6827, 0.5072], ["C", "2i", 0.1057, 0.1824, 0.9472], ["C", "2i", 0.1827, 0.6625, 0.6582], ["C", "2i", 0.1697, 0.1626, 0.096], ["C", "2i", 0.2179, 0.6372, 0.3588], ["C", "2i", 0.2045, 0.1268, 0.8141], ["C", "2i", 0.3376, 0.789, 0.3728], ["C", "2i", 0.3556, 0.5889, 0.6822], ["C", "2i", 0.3621, 0.0535, 0.8337], ["C", "2i", 0.3904, 0.5629, 0.8464], ["C", "2i", 0.4158, 0.0382, 0.9866], ["H", "2i", -0.0191, 0.2392, 0.9383], ["H", "2i", 0.1223, 0.6009, 0.2454], ["H", "2i", 0.1585, 0.1429, 0.698], ["H", "2i", 0.2666, 0.9087, 0.3951], ["H", "2i", 0.294, 0.5222, 0.3448], ["H", "2i", 0.3059, 0.4573, 0.8427], ["H", "2i", 0.3637, 0.4645, 0.5729], ["H", "2i", 0.3924, 0.7546, 0.2546], ["H", "2i", 0.3661, 0.6814, 0.9544], ["H", "2i", 0.446, 0.8166, 0.4742], ["H", "2i", 0.4452, 0.0089, 0.7351], ["H", "2i", 0.4555, 0.6783, 0.6768], ["H", "2i", 0.525, 0.5299, 0.8675], ["N", "2i", 0.0372, 0.2557, 0.5092], ["N", "2i", 0.0863, 0.7102, 0.7828], ["N", "2i", 0.1328, 0.2056, 0.3825], ["N", "2i", 0.3215, 0.0918, 0.1153]], "relaxed_in": "r²SCAN+rVV10", "starting_structure": "a measured one from the Crystallography Open Database"}, "ground_state": {"method": "r²SCAN+rVV10", "program": "our DFT code", "energy_above_hull_meV_per_atom": 210, "magnetic_order": "none"}, "notes_on_the_results": {"notes": ["The remaining notes are on the crystal's structure and ground state.", "Its volume ends 10% smaller than in the measured structure from which it began. The calculation leaves out thermal and zero-point expansion."]}, "run_times": {"this_property": ["Our DFT code, r²SCAN+rVV10 single point with density of states (58 atoms, 4×4×4 k-mesh, 448-point k-mesh for the density of states): 2.0 min on 16 vCPUs (AMD EPYC)."]}}